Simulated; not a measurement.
{"formula": "TiPd3Zn", "space_group": "C2/m", "property": "relaxed structure and formation energy", "method": {"name": "r²SCAN", "program": "dft", "known_error": "On alloys and other crystals with few anions or none in our tests, it missed measured formation enthalpies by 0.05 eV per atom and volumes by 1.5% on average. Its competing phases and elements may have used any of our builds. Put on one zero, their energies agreed within 0.13 meV per atom in nine of ten, but about one magnetic run in fifty ended in another state."}, "notes": ["A learned potential took the relaxation's first steps, and DFT finished it. No distortion of lower symmetry was looked for, except any that an order of spins or orbitals brings, so the crystal may be unstable against one.", "The hull is built from a list of measured and predicted phases of these elements, in the same method. Most of those were relaxed by a learned potential and then loosely by DFT, which in a few left the potential's cell as it was.", "In our tests the cohesive energies of 22 transition metals missed by 0.4 eV per atom on average, and a compound carries its elements' errors in proportion.", "The states at the Fermi level are averaged over about 0.1 eV.", "A label such as Pd1 counts that element's sites, in the structure's order.", "The formation energy is relative to ω-Ti (lower in r²SCAN than its usual form), fcc Pd (ferromagnetic in r²SCAN, unlike the real metal; the moments lower that metal by about 10 meV per Pd atom) and hcp Zn.", "Our list of phases has no other structure of this formula, so none was compared.", "r²SCAN can give a metal moments that are too large, or that the real one lacks, and can choose the wrong order."], "caution": "Some of these results are doubtful; see the notes after them.", "values": {"formation_energy_eV_per_atom": -0.563, "energy_above_hull_meV_per_atom": 73, "cohesive_energy_eV_per_atom": 4.25, "band_gap_eV": 0.0, "states_at_fermi_level_per_eV_per_atom": 0.45, "unenhanced_sommerfeld_coefficient_mJ_per_K2_per_mol_of_atoms": 1.06, "density_g_per_cm3": 9.8, "volume_Å3_per_atom": 14.66, "magnetic_order": "antiferromagnetic", "kind_of_order_is_decided_in_this_method": false, "net_moment_μB_per_formula_unit": 0.0, "dimensions_of_bonding": 3, "is_polar": false, "nearest_neighbours_Å": {"Pd–Zn": 2.6, "Ti–Pd": 2.68, "Pd–Pd": 2.69}, "neighbours": {"Ti": "9 Pd at 2.68 to 2.77 Å, 1 Ti at 2.77 Å and 2 Zn at 2.88 Å [cuboctahedron]", "Pd1": "3 Zn (2 at 2.60 and 1 at 2.66 Å), 2 Ti at 2.71 and 2.73 Å and 7 Pd at 2.79 to 2.96 Å [cuboctahedron]", "Pd2": "4 Zn (2 at 2.66, 1 at 2.68 and 1 at 2.75 Å), 3 Ti (2 at 2.68 and 1 at 2.73 Å) and 5 Pd (2 at 2.80, 2 at 2.83 and 1 at 2.86 Å) [cuboctahedron]", "Pd3": "7 Pd at 2.69 to 2.86 Å, 1 Zn at 2.72 Å and 4 Ti (2 at 2.72 and 2 at 2.77 Å) [cuboctahedron]", "Zn": "8 Pd at 2.60 to 2.75 Å, 2 Zn at 2.80 Å and 2 Ti at 2.88 Å [cuboctahedron]"}, "lowest_mixture_of_other_formulas": [{"formula": "TiPd3", "space_group": "P6_3/mmc", "share_of_atoms": 0.4, "formation_energy_eV_per_atom": -0.658, "structure_is_from": "the Materials Project"}, {"formula": "TiPd2Zn", "space_group": "I4/mmm", "share_of_atoms": 0.4, "formation_energy_eV_per_atom": -0.634, "structure_is_from": "Alexandria"}, {"formula": "PdZn", "space_group": "P4/mmm", "share_of_atoms": 0.2, "formation_energy_eV_per_atom": -0.596, "structure_is_from": "the Materials Project"}], "energy_above_that_mixture_meV_per_atom": 73}, "structure": {"cell": {"a": 13.86, "b": 3.917, "c": 5.434, "beta": 96.43}, "sites": [["Ti", "4i", 0.1004, 0, 0.0278], ["Pd", "4i", 0.1076, 0, 0.5315], ["Pd", "4i", 0.2965, 0, 0.1543], ["Pd", "4i", 0.4963, 0, 0.752], ["Zn", "4i", 0.2994, 0, 0.6487]], "relaxed_in": "r²SCAN", "before_relaxation": {"source": "a calculated one from the Alexandria database", "space_group": "C2/m", "cell": {"a": 14.13, "b": 3.893, "c": 5.505, "beta": 96.86}, "sites": [["Ti", "4i", 0.1027, 0, 0.0325], ["Pd", "4i", 0.1067, 0, 0.5341], ["Pd", "4i", 0.2971, 0, 0.1504], ["Pd", "4i", 0.4966, 0, 0.7547], ["Zn", "4i", 0.2988, 0, 0.6453]]}}, "notes_on_the_results": {"notes": ["The magnetic order is undecided, since the lowest states are too close to rank with confidence.", "In its magnetic order, a distortion shifts atoms by up to 0.08 Å, which is averaged out in the structure that is given."]}, "run_times": {"relaxation_and_ground_state": ["The learned potential PET-MAD, first guess at the structure, which DFT may not use (10 atoms): 17 s on 4 vCPUs (Intel Xeon).", "r²SCAN single point, 2 runs (10 atoms): 11 s (72 k-points, spin-polarised) and 11 s (240 k-points, light settings) on 4 vCPUs (Intel Xeon).", "r²SCAN single point, 14 runs (spin-polarised): from 10 s (10 atoms, 240 k-points, light settings) to 1.7 min (40 atoms, 180 k-points) on 16 vCPUs, summing to 6.9 min.", "r²SCAN relaxation, 4 runs: from 12 s (10 atoms, 240 k-points, 7 steps) to 5.5 min (40 atoms, 180 k-points, spin-polarised, 5 steps) on 16 vCPUs (Intel Xeon), summing to 9.6 min.", "r²SCAN single point, 6 runs (spin-polarised, light settings): from 58 s (20 atoms, 120 k-points) to 6.8 min (40 atoms, 84 k-points) on 16 vCPUs, summing to 19 min.", "r²SCAN single point, 5 runs (40 atoms, spin-polarised): from 1.9 min (180 k-points) to 8.3 min (396 k-points) on 16 vCPUs (Intel Xeon), summing to 24 min.", "r²SCAN relaxation, 2 runs (40 atoms, spin-polarised, 5 steps): 9.8 min (80 k-points) and 10 min (180 k-points) on 16 vCPUs (Intel Xeon).", "r²SCAN single point with band energies, 2 runs (40 atoms, 180 k-points, bands at 122 k-points, spin-polarised): 5.8 to 6.1 min each on 16 vCPUs (Intel Xeon).", "Together these used 25 vCPU-hours."]}}